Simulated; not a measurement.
{"formula": "Cs2NaPuBr6", "space_group": "Fm-3m", "property": "magnetic ground state among collinear orders", "method": {"name": "r²SCAN+rVV10", "program": "dft", "known_error": "On compounds of Ce, Yb and the actinides in our tests, it told rightly whether a magnet has a net moment or is an antiferromagnet in 29 of 41, and gave moments to 30 of 43 that have no magnetic order."}, "notes": ["The moments are spins alone, and a site's is that within a sphere whose radius is about 0.4 of its atom's shortest bond.", "The values with spin–orbit coupling rest on a further run, with no atom moved and the spins started along c. All the others leave it out. A small change in an actinide's spin doesn't show that the coupling matters little.", "A partly filled 5f shell has several states in r²SCAN, and a calculation can end in one that is up to 0.1 eV per atom above the lowest, with another gap and another ranking of the magnetic orders.", "The moments on plutonium are the spins alone, without the orbital moment, which opposes the spin and is usually as large or larger. The real moments on plutonium, and their order, may be quite different, or they may vanish. With five 5f electrons plutonium's real moment is about 1 μB at most, and with six it is zero, so a larger spin here doesn't mean a larger real moment.", "r²SCAN puts the filled 5f levels of plutonium too high and the empty ones too low, so the real gap may be much wider than r²SCAN's, as it was by 1.5 to 2 eV in our tests of three dioxides.", "With spin–orbit coupling a gap in r²SCAN+rVV10 is usually too narrow, so it needn't be nearer the real one than the gap without."], "caution": "Some of these results are doubtful; see the notes after them.", "structure": {"cell": {"a": 11.345}, "sites": [["Cs", "8c", 0.25, 0.25, 0.25], ["Na", "4a", 0, 0, 0], ["Pu", "4b", 0.5, 0.5, 0.5], ["Br", "24e", 0.2497, 0, 0]], "relaxed_in": "r²SCAN+rVV10", "starting_structure": "a calculated one from the Alexandria database"}, "values": {"magnetic_order": "antiferromagnetic", "kind_of_order_is_decided_in_this_method": false, "net_moment_μB_per_formula_unit": 0.0, "site_moments_μB": {"Pu": [4.77, -4.77]}, "with_spin_orbit": {"sizes_of_spin_moments_μB": {"Pu": 4.61}}, "without_it_on_the_same_k_points": {"sizes_of_spin_moments_μB": {"Pu": 4.77}}, "list_of_orders": [{"order": "parallel spins", "energy_meV_per_magnetic_atom": 0}, {"order": "the ground state's order (spins opposed in half of the Pu–Pu pairs at 7.99 Å)", "energy_meV_per_magnetic_atom": 0.8}, {"order": "spins opposed in all of the Pu–Pu pairs at 7.99 Å", "energy_meV_per_magnetic_atom": 0.8}]}, "ground_state": {"method": "r²SCAN+rVV10", "program": "dft", "energy_above_hull_meV_per_atom": 0}, "notes_on_the_results": {"notes": ["By their coarse meshes of k-points, the list's energies can be several meV off.", "The magnetic order is undecided, since the states that were compared may fill their orbitals differently. The values are for the one that ends lowest. Spins are opposed in 2/3 of the Pu–Pu pairs at 8.02 Å and in none at 11.35 Å. The spins form alternating (100) layers, 5.7 Å apart. With its spins parallel, the net moment is 5.00 μB per formula unit, which counts the spin outside the spheres too.", "This is the lowest state found from ten collinear starts. The list's distances and energies, per Pu, are from rougher runs with fewer k-points, on one structure close to the final one. With the full k-points, this state lies 24 meV per Pu below parallel spins.", "This order ends lower than in the list, after a relaxation that strains the crystal by up to 1.4%.", "Parallel spins weren't found with it split alike, so the difference between the two isn't a coupling of spins alone.", "The spins lie far apart for so large a coupling. So the final difference probably comes from a distortion or a state that only one of the orders reached."]}}